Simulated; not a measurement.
{"formula": "HgBeSe2", "space_group": "Pna2_1", "property": "piezoelectric response", "method": {"name": "r²SCAN, from the Berry phases and stresses of strained cells, the Born charges and the vibrations at Γ, at 0 K", "program": "dft", "known_error": "In our tests of r²SCAN on three crystals like wurtzite, d₃₃ was 2 to 20% from the measured one, and a soft crystal's coefficients, or those whose electrons' and atoms' parts largely cancel, can be much further off."}, "notes": ["The coefficients are the independent ones of one domain, in Voigt's notation, with x along a and y in the plane of a and b. e is for a held strain, and d for a free crystal. Both change sign in the inverted crystal.", "The values leave out spin–orbit coupling.", "The remaining notes are on the crystal's structure and ground state.", "The gap in r²SCAN is typically 20 to 30% too narrow, by our tests.", "With spin–orbit coupling a gap in r²SCAN is usually too narrow, so it needn't be nearer the real one than the gap without."], "caution": "Some of these results are doubtful; see the notes after them.", "values": {"largest_longitudinal_e_C_per_m2": 0.15, "largest_longitudinal_d_pC_per_N": 2.6, "largest_shear_d_pC_per_N": 6.1, "size_of_hydrostatic_d_pC_per_N": 0.9, "largest_longitudinal_g_mV_m_per_N": 20.6, "largest_thickness_coupling_k2_percent": 0.2, "largest_shear_thickness_coupling_k2_percent": 0.8, "largest_clamped_film_e31f_C_per_m2": 0.23, "largest_harvesting_figure_GPa": 0.42, "e_C_per_m2": {"e15": 0.13, "e24": 0.16, "e31": 0.13, "e32": 0.14, "e33": -0.14}, "d_pC_per_N": {"d15": 5.6, "d24": 6.1, "d31": 1.3, "d32": 1.4, "d33": -1.9}, "elastic_constants_GPa": {"C11": 97.4, "C12": 47.1, "C13": 34.6, "C22": 106, "C23": 39.3, "C33": 127, "C44": 25.3, "C55": 23.6, "C66": 28.7}}, "structure": {"cell": {"a": 6.797, "b": 8.027, "c": 6.567}, "sites": [["Hg", "4a", 0.0879, 0.1249, 0], ["Be", "4a", 0.0712, 0.6256, 0.0068], ["Se", "4a", 0.0536, 0.5962, 0.6653], ["Se", "4a", 0.1103, 0.1527, 0.5978]], "relaxed_in": "r²SCAN", "starting_structure": "a calculated one from the Alexandria database"}, "ground_state": {"method": "r²SCAN", "program": "dft", "energy_above_hull_meV_per_atom": 30, "magnetic_order": "none"}, "notes_on_the_results": {"notes": ["The longitudinal e is largest in size along (x, y, z) = (0.00, 0.86, 0.51), at +0.15 C/m². Of that, −0.40 comes from the electrons with the atoms held, and +0.55 from the atoms' shifts.", "A plate's most nearly longitudinal thickness vibration has a coupling k² of up to 0.2%, with the plate's normal along (x, y, z) = (0.00, 0.86, 0.51). Along it, the static permittivity with the cell held is 14.1, and the stiffness against stretching is 101 GPa. A shear thickness vibration's k² is up to 0.8%, with the normal along b. Its motion is along (x, y, z) = (0.00, 0.00, 1.00), with an e of 0.16 C/m² in size and a stiffness at zero field of 25.3 GPa. The static permittivity along that normal is 13.9.", "In a film that its substrate holds in the plane, the transverse coefficient e₃₁,f, which is the charge on its faces for a stretch in the plane, is up to 0.23 C/m² in size, with the film's normal along (x, y, z) = (0.00, 0.89, 0.45). With that normal, e₃₁,f is −0.23 C/m² for a stretch along (x, y, z) = (0.00, −0.45, 0.89), against 0.00 for one across that. Of the −0.23, +0.80 comes from the electrons with the atoms held, and −1.03 from the atoms' shifts. The harvesting figure e₃₁,f²/ε is up to 0.42 GPa, with the normal along (x, y, z) = (0.00, 0.90, 0.44), where the film's relative permittivity is 14.1.", "In size, the largest longitudinal d is 2.6 pC/N, along (x, y, z) = (0.00, 0.86, 0.52). The largest voltage coefficient g of a plate with electrodes on its faces, which is d over the free crystal's permittivity, both along its normal, is 20.6 mV m/N, along (x, y, z) = (0.00, 0.86, 0.51). The largest shear coefficient of any cut is 6.1 pC/N in size, with the field along b, and the shear in a plane that contains the field. The hydrostatic coefficient, which is the polarisation that an equal pressure on all sides gives, is 0.9 pC/N in size. For a field along the polar axis, in whichever sense gives the larger result, the least of the three principal strain coefficients is −1.4 pC/N.", "The electrons' and the atoms' parts largely cancel, so e and the figures that follow from it are rough."]}, "run_times": {"this_property": ["r²SCAN DFPT Γ-point phonons, permittivity and Born charges with their ground state (16 atoms, 72 k-points, further k-points of its own for the field's response): 3.0 min on 16 vCPUs (AMD EPYC).", "r²SCAN single point with Berry-phase polarisation (16 atoms, 100 k-points): 41 s on 4 vCPUs (AMD EPYC).", "r²SCAN single point with Berry-phase polarisation, 6 runs (16 atoms, 100 k-points): 15 to 21 s each on 16 vCPUs, summing to 1.8 min.", "Together these used 81 vCPU-minutes."]}}